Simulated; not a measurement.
{"formula": "Ag2MgInTe4", "space_group": "I-4", "property": "Bader charges", "method": {"name": "r²SCAN+rVV10, with Bader's analysis of the density", "program": "our DFT code", "known_error": "In our tests on over 100 crystals, our DFT code's and VASP's mean charges of an element differed by 0.01 e in the median, and by about 0.3 e at most, in perchlorates, where our DFT code's match a calculation with all the electrons."}, "notes": ["A Bader charge is not an oxidation state: in a salt it's usually smaller, and in an alloy it also counts how the atoms share the space.", "Our own script averages the atoms' charges, and gives any maximum of the density on a bond between two like atoms of a non-metal or metalloid to those atoms.", "Electrons between the atoms, as in an electride, count as an atom's unless the density has a maximum there.", "The values leave out spin–orbit coupling."], "structure": {"cell": {"a": 6.368, "c": 12.895}, "sites": [["Ag", "2a", 0, 0, 0], ["Ag", "2c", 0, 0.5, 0.25], ["Mg", "2b", 0, 0, 0.5], ["In", "2d", 0, 0.5, 0.75], ["Te", "8g", 0.2442, 0.251, 0.1242]], "relaxed_in": "r²SCAN+rVV10", "starting_structure": "a calculated one from the Alexandria database"}, "values": {"mean_charges_e": {"Ag": 0.14, "Mg": 1.59, "In": 0.82, "Te": -0.67}, "mean_basin_volumes_Å3": {"Ag": 25.0, "Mg": 7.7, "In": 24.6, "Te": 44.8}}, "ground_state": {"method": "r²SCAN+rVV10", "program": "our DFT code", "energy_above_hull_meV_per_atom": 77, "magnetic_order": "none"}, "run_times": {"this_property": ["Our DFT code, r²SCAN+rVV10 single point with Bader charges (8 atoms, 432 k-points): 17 s on 16 vCPUs (AMD EPYC)."]}}